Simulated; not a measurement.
{"reaction": "CdCl → Cd + Cl", "what": "Loss of Cl from cadmium monochloride as a radical, in the gas", "about": "Each species is calculated as one uncharged molecule in vacuum, in its lowest form found, whatever its form in a real solid, liquid or vapour. Molecules are chosen to fill series, and some have never been made.", "series": ["Loss of Cl from MCl as a radical, in the gas", "Loss of X from CdX as a radical, in the gas"], "method": {"program": "The DFT code, in Gaussian basis sets, with all electrons and scalar relativity (X2C).", "structures": "Shapes, conformers and spins were searched with the learned potential OrbMol-v2. The lowest few of each spin were then relaxed in PBE0-D3(BJ), which also gave the harmonic vibrations. That used x2c-TZVPPall on C and H, and the energies' basis on other atoms.", "energies": "Single points on those structures, each with a search for lower electronic states, in x2c-TZVPPall (quadruple zeta from K on) with added diffuse functions, and with no counterpoise correction. Open shells are unrestricted, and so is a singlet where that lowers it. Each species has the spin that is lowest in ωB97M-V, which is the main method. ωB97M(2) is a double hybrid.", "CCSD(T)": "On restricted Hartree–Fock orbitals, in x2c-TZVPPall, plus MP2's change on going to x2c-QZVPPall with added diffuse functions. Hf to Hg instead have cc-pwCVTZ-PP and cc-pwCVQZ-PP, with core potentials. The valence is correlated, with any shells just under it, and the rest is frozen. It isn't extrapolated to a complete basis.", "thermal_terms": "An ideal gas at 1 bar, of rigid rotors with PBE0-D3(BJ)'s unscaled harmonic vibrations. The entropy of modes under about 100 cm⁻¹ is damped by Grimme's formula. Only one conformer counts, so entropies and free energies of floppy molecules are rough. All the methods share these terms, and the spin–orbit shift.", "charges_and_bond_orders": "Intrinsic charges and spin populations come from the DFT code's own form of intrinsic atomic orbitals, and bond orders are Wiberg–Mayer indices in similar orbitals.", "spin_orbit_coupling": "Its shift is that of self-consistent two-component PBE0, in a triple-zeta basis with spin–orbit core potentials on heavy atoms. A light degenerate radical has its first-order lowering instead, and a free F, Cl or Br atom has its hydride's shift plus that lowering (an atom's from the DFT code's built-in PBE atom)."}, "check_against_measurements": "On 36 measured main-group bond enthalpies (nearly all to H, halogens or alkyls, and none of them to Ga or In), ωB97M-V is off by a mean of 10 kJ/mol (3.1%), and passes the marks that were set beforehand. Its changes between like molecules are 18% off, and 40 of the 40 clear ones have the right sign. The other methods' mean errors are PBE0-D3(BJ) 4.7% on 39, r²SCAN-D4 5.4% on 39, ωB97M(2) 3.3%, CCSD(T) 3.3% on 38. Cases that the two ωB97M functionals were probably fitted to don't count for those.", "check_of_the_search": "Of 139 random reactions that were searched again, with 2.5 times the effort and other random starts, 0 of 263 species and 2 of 32 saddles came out over 4 kJ/mol lower. The largest fall in a barrier was 41 kJ/mol (13%). The reaction enthalpies moved by a mean of 0.1 kJ/mol (0.04%). That leaves out 1 whose repeat hadn't ended.", "doubts": ["Some of these results are doubtful; see the notes after them."], "products_less_reactants": {"enthalpy_at_298_K_kJ_per_mol": {"ωB97M-V": 199.2, "PBE0-D3(BJ)": 199.9, "r²SCAN-D4": 211.3, "ωB97M(2)": 188.7, "CCSD(T)": 172.2}, "agreement": "The 5 values agree on its sign. They span 39 kJ/mol, or 20% of ωB97M-V's.", "its_parts_kJ_per_mol": {"ωB97M-V electronic energy": 201.8, "spin–orbit shift": -3.4, "PBE0-D3(BJ) zero-point energy": -1.9, "heating to 298 K": 2.7}, "PBE0-D3(BJ)_entropy_at_298_K_J_per_mol_K": 80, "ωB97M-V_Gibbs_energy_at_1_bar_kJ_per_mol": {"298 K": 176, "500 K": 159, "700 K": 142}, "D3(BJ)_dispersion's_part_of_PBE0's_value_kJ_per_mol": 3.3}, "the_broken_bond_in_PBE0-D3(BJ)": {"ligand": "Cl", "distances_Å": {"Cd–Cl": 2.355}, "bond_order": 0.49, "relaxed_force_constant_N_per_m": 157, "ligand's_intrinsic_charge_e": -0.75, "ligand's_Bader_charge_e": -0.58, "electronic_energy_to_part_the_unrelaxed_fragments_kJ_per_mol": 201, "their_relaxation_afterwards_kJ_per_mol": {"the rest": 0, "the ligand": 0}}, "ceilings_on_the_rate": {"method": "A rough ceiling, as no path was searched: the equilibrium constant, times the rate at which the two products would rejoin if every collision of hard spheres 5 Å across did so, and at most kT/h. A barrier to rejoining, a change of spin or the need to line up makes the real rate lower, perhaps by powers of ten. It's the forward rate alone, in the high-pressure limit, so a small molecule at a reactor's pressure can be far slower, and a surface far faster. The rates aren't checked against measurements, and an error of 10 kJ/mol changes one 8-fold at 300 °C. The methods share their entropies, whose error can be tenfold too, and isn't in the spread.", "200 °C": {"log10_of_the_rate_per_s": {"ωB97M-V": -7.9, "PBE0-D3(BJ)": -8.0, "r²SCAN-D4": -9.3, "ωB97M(2)": -6.8, "CCSD(T)": -5.0}, "spread_across_methods_in_powers_of_ten": 4.3, "in_ωB97M-V": {"set_by": "the products' parting", "ΔH_kJ_per_mol": 200, "log10_of_the_prefactor_of_exp(−ΔH/RT)_per_s": 14.2}}, "300 °C": {"log10_of_the_rate_per_s": {"ωB97M-V": -4.1, "PBE0-D3(BJ)": -4.2, "r²SCAN-D4": -5.2, "ωB97M(2)": -3.2, "CCSD(T)": -1.7}, "spread_across_methods_in_powers_of_ten": 3.6, "in_ωB97M-V": {"set_by": "the products' parting", "ΔH_kJ_per_mol": 201, "log10_of_the_prefactor_of_exp(−ΔH/RT)_per_s": 14.2}}, "400 °C": {"log10_of_the_rate_per_s": {"ωB97M-V": -1.4, "PBE0-D3(BJ)": -1.5, "r²SCAN-D4": -2.4, "ωB97M(2)": -0.6, "CCSD(T)": 0.7}, "spread_across_methods_in_powers_of_ten": 3.0, "in_ωB97M-V": {"set_by": "the products' parting", "ΔH_kJ_per_mol": 202, "log10_of_the_prefactor_of_exp(−ΔH/RT)_per_s": 14.2}}}, "species": [{"species": "CdCl", "name": "cadmium monochloride", "formula": "CdCl", "spin": "doublet", "⟨S²⟩_in_ωB97M-V": 0.753, "starts_relaxed": {"by the learned potential": 8, "by DFT, until clearly higher": 1}, "in_PBE0-D3(BJ)": {"bonds_to_the_centre": [{"ligand": "Cl", "count": 1, "distances_Å": {"Cd–Cl": 2.355}, "bond_order": 0.49, "relaxed_force_constant_N_per_m": 157, "ligand's_intrinsic_charge_e": -0.75}], "centre's_charge_e": {"intrinsic": 0.75, "Bader": 0.58}, "centre's_intrinsic_spin_population": 0.76, "dipole_moment_D": 3.52, "highest_filled_level_eV": -6.51, "orbital_gap_eV": 2.74, "zero_point_energy_kJ_per_mol": 1.9, "entropy_at_298_K_J_per_mol_K": 253, "strongest_harmonic_infrared_bands_[cm⁻¹,km/mol]": [[314, 37]], "atoms_Å": "Cd 0.000 0.000 0.000; Cl 0.038 0.824 2.206"}}, {"species": "Cd", "name": "cadmium atom", "formula": "Cd", "spin": "singlet", "spins_tried": ["singlet", "triplet"], "in_PBE0-D3(BJ)": {"dipole_moment_D": 0.0, "highest_filled_level_eV": -6.33, "orbital_gap_eV": 5.69, "zero_point_energy_kJ_per_mol": 0.0, "entropy_at_298_K_J_per_mol_K": 168, "atoms_Å": "Cd 0.000 0.000 0.000"}}, {"species": "Cl", "name": "chlorine atom", "formula": "Cl", "smiles": "[Cl]", "spin": "doublet", "⟨S²⟩_in_ωB97M-V": 0.752}], "notes_on_the_results": {"doubts": ["ωB97M-V's reaction energy is 27 kJ/mol above CCSD(T)'s 175 (both electronic), so the main value is unsure."]}, "run_times": ["search over shapes, conformers and spins, with the learned potential OrbMol-v2 (2 atoms): 9 s on 4 vCPUs (AMD EPYC).", "PBE0-D3(BJ) relaxations and vibrations, in the DFT code, 3 runs (1 to 2 atoms): 5 to 26 s each on 4 vCPUs (AMD EPYC, Intel Xeon).", "single points in four functionals, with PBE0's charges and bond orders, in the DFT code, 3 runs (1 to 2 atoms): 7 to 25 s each on 4 vCPUs (AMD EPYC, Intel Xeon).", "PBE0 single points without and with spin–orbit coupling, in the DFT code, 3 runs (1 to 2 atoms): 3 to 13 s each on 4 vCPUs (AMD EPYC).", "CCSD(T) in a triple-zeta basis, and MP2 in a quadruple-zeta one, in the DFT code, 3 runs (1 to 2 atoms): 4 to 18 s each on 4 vCPUs (AMD EPYC).", "PBE0-D3(BJ) single points of the two unrelaxed fragments, in the DFT code (1 atoms): 9 s on 4 vCPUs (AMD EPYC)."]}